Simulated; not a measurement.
{"formula": "CuMg30ZnO32", "space_group": "P4/mmm", "property": "effective masses", "method": {"name": "r²SCAN without spin–orbit coupling or phonons, as the bare bands' conductivity masses, averaged over each edge's carriers at 300 K", "program": "The DFT code and BoltzTraP2 26.3.1"}, "notes": ["A carrier's mass is the harmonic mean over directions.", "The distance to the next band is the least at one k-point, among the states within 0.1 eV of the edge.", "The moments are held in their order, which a real crystal may have lost at 300 K. Another order, even of nearly the same energy, can halve or double a heavy mass.", "Values are capped at 50 mₑ. A heavier mass is only rough, and the interpolation's noise can make it far too light.", "The calculated cell is nearly 64 copies of a smaller one. That folds the bands, so the next band can be the same one, brought from another wavevector.", "The remaining notes are on the crystal's structure and ground state.", "r²SCAN can choose the wrong magnetic order, or give one to a crystal that really has none."], "caution": "Some of these results are doubtful; see the notes after them.", "values": {"electron_mass_mₑ": "over 50", "electron_masses_by_direction_mₑ": {"in the ab plane": "over 50", "along c": "over 50"}, "electron_density_of_states_mass_mₑ": 13, "effective_density_of_conduction_states_at_300_K_per_cm3": 1.2e+21, "distance_to_the_next_conduction_band_of_its_spin_eV": 2.88, "hole_mass_mₑ": 38, "hole_masses_by_direction_mₑ": {"in the ab plane": 26, "along c": "over 50"}, "hole_density_of_states_mass_mₑ": 7.9, "effective_density_of_valence_states_at_300_K_per_cm3": 5.5e+20, "distance_to_the_next_valence_band_of_its_spin_eV": 0.51}, "structure": {"cell": {"a": 8.428, "c": 8.388}, "sites": [["Cu", "1a", 0, 0, 0], ["Mg", "1c", 0.5, 0.5, 0], ["Mg", "1d", 0.5, 0.5, 0.5], ["Mg", "2e", 0, 0.5, 0.5], ["Mg", "2f", 0, 0.5, 0], ["Mg", "4j", 0.2494, 0.2494, 0], ["Mg", "4k", 0.2498, 0.2498, 0.5], ["Mg", "8s", 0.2505, 0, 0.2479], ["Mg", "8t", 0.25, 0.5, 0.2498], ["Zn", "1b", 0, 0, 0.5], ["O", "2g", 0, 0, 0.2394], ["O", "2h", 0.5, 0.5, 0.2505], ["O", "4i", 0, 0.5, 0.2515], ["O", "4l", 0.2575, 0, 0], ["O", "4m", 0.2498, 0, 0.5], ["O", "4n", 0.2508, 0.5, 0], ["O", "4o", 0.2498, 0.5, 0.5], ["O", "8r", 0.2494, 0.2494, 0.2502]], "relaxed_in": "r²SCAN", "starting_structure": "a calculated one from the Materials Project"}, "ground_state": {"method": "r²SCAN", "program": "dft", "energy_above_hull_meV_per_atom": 11, "magnetic_order": "antiferromagnetic"}, "notes_on_the_results": {"notes": ["Electrons: 440 mₑ in the ab plane and 6600 along c, with a harmonic mean of 640. Their density-of-states mass, with all bands and valleys, is 13.2 mₑ. At the edge's own wavevector, the next band of its spin lies 3.21 eV higher. Among the states within 0.1 eV of the edge, that vertical distance falls to about 2.88 eV.", "Holes: 25.6 mₑ in the ab plane and over 100000 along c, with a harmonic mean of 38.3. Their density-of-states mass, with all bands and valleys, is 7.86 mₑ. At the edge's own wavevector, the next band of its spin lies 0.51 eV lower. Among the states within 0.1 eV of the edge, that vertical distance is no smaller.", "The gap of these bands, 0.84 eV, is well under HSE06's, 3.38, but HSE06 can overstate the gaps of such compounds, so either may be the nearer.", "The remaining notes are on the crystal's structure and ground state.", "The spins lie 8.4 Å or more apart and hardly couple, so they would be paramagnetic at all but the lowest temperatures.", "Without a U, the gap in r²SCAN of a compound with moments on an open d shell can be several times too narrow."], "on_the_method": {"known_error": "We have no test on magnets or on bands as narrow as its electrons' and holes', whose masses depend strongly on the functional, and whose real carriers often hop as small polarons."}}, "run_times": {"this_property": ["r²SCAN single point with band energies, 7 runs (128 atoms, 75 k-points, spin-polarised): from 83 s (bands at 1 k-point) to 27 min (bands at 160 k-points) on 16 vCPUs, summing to 63 min.", "BoltzTraP2, band interpolation and Boltzmann transport (128 atoms, 4 bands, 17 irreducible k-points): 2 s on 4 vCPUs (Intel Xeon).", "Together these used 17 vCPU-hours."]}}